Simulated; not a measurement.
{"material": "Fm-3m Fe₃Si(111) on P6/mmm YSi₂(11-20)", "family": "joints between two conductors", "design": {"substrate": "YSi2 P6/mmm", "film": "Fe3Si", "fit": 1}, "method": "One abrupt interface between two stoichiometric slabs in vacuum, at 0 K, with the film strained to the substrate. Indices are on the axes of each space group's standard setting. Each crystal was relaxed beforehand in r²SCAN+rVV10 in VASP. The learned potential PET-MAD ranked its faces and endings, and with D3 chose the arrangement, and but for magnetic metals and some other magnets set the film's thinning and inner displacements and each slab's far face, which DFT holds as they are. r²SCAN+rVV10 in our DFT code (PAW, 480 eV, dipole correction) relaxed up to 6 Å on each side of the interface, and the same atoms of each slab alone, for up to three pairs of endings. The values are those of the pair with the highest work of separation less the cost of its two cuts, which is the potential's less what the bare slabs gain in DFT.", "check_against_measurements": {"summary": "The works were compared with published values for 30 pairs. The 6 pairs of solid elements, whose values rest on estimated surface energies, were 0.27 J/m² off (root mean square), but the 24 of a metal on a carbide, nitride or boride, mostly measured as liquid drops and then raised by 28% (the median by which the solid metals' calculated surface energies exceed their liquids' measured surface tensions), were 1.3 J/m² too high on average, and their differences hardly beat predicting none (1.15 against 1.26 J/m²). The work functions of 41 faces, nearly all of elements, were 0.31 eV off, and 0.11 eV too low on average. Works between other compounds, and the distance, are unchecked. About a fifth of the library was added after this comparison: most of its magnets, ordered alloys and semimetals, every crystal of over 24 atoms, and those with Pr, Nd or a noble gas.", "properties": {"work of separation": {"bar": "missed, with an error in a change of 1.18 J/m², against a bar of 0.45 and 1.44 for predicting no change", "least_change_taken_as_resolved": "1.45 J/m²"}, "contact potential": {"bar": "missed, with an error in a change of 0.41 eV, against a bar of 0.30 and 0.82 for predicting no change", "least_change_taken_as_resolved": "0.45 eV"}}}, "warnings": ["r²SCAN often makes a magnetic metal's moments too large, as it may Fe₃Si's.", "Nothing tests how far the two crystals would react in time, or whether this interface could be grown. Other faces, endings or oxygen contents can give very different values."], "substrate": {"formula": "YSi2", "space_group": "P6/mmm", "lattice_lengths_A": [4.067, 4.067, 3.975], "face": "(11-20)", "cells_in_the_ending": 1, "outer_planes_before_relaxing": "YSi₂, YSi₂ at 2.0 Å", "on_the_relaxed_bare_face": "each element's outermost atom lies at a depth of 0.0 Å for Si and 0.2 Å for Y", "bare_work_function_eV": 3.76}, "film": {"formula": "Fe3Si", "space_group": "Fm-3m", "lattice_lengths_A": [5.609, 5.609, 5.609], "face": "(111)", "cells_in_the_ending": 1, "outer_planes_before_relaxing": "Fe, Fe at 0.8 Å, Fe at 1.6 Å, Si at 2.4 Å", "on_the_relaxed_bare_face": "each element's outermost atom lies at a depth of 0.0 Å for Fe and 2.4 Å for Si", "note": "The lattice lengths are the unstrained crystal's, and the bare levels the strained film's.", "bare_work_function_eV": 3.81}, "fit": "2 cells of Fe₃Si(111) on 1 of YSi₂(11-20), with [10-1] along [0001], in 28.0 Å² and 50 atoms; the film is strained by +2.5% and +0.2% in the plane and −1.5% along its normal", "values": {"work_of_separation_J_per_m2": 3.75, "shortest_distance_across_A": 2.31, "contact_potential_eV": 0.05}, "standard_errors": {}, "definitions": {"work_of_separation_J_per_m2": "The energy to part the interface into two relaxed slabs, with the film still strained.", "shortest_distance_across_A": "The shortest distance between an atom of the substrate and one of the film.", "contact_potential_eV": "The film's work function less the substrate's, on the bare faces that join."}, "search": ["the learned potential PET-MAD, with D3's dispersion, relaxed 30 placings of 3 pairs of endings, and has a work of separation of 4.49 J/m² for this one", "YSi₂ ends, before relaxing and in one cell of its face, in YSi₂, YSi₂ at 2.0 Å", "Fe₃Si ends, before relaxing and in one cell of its face, in Fe, Fe at 0.8 Å, Fe at 1.6 Å, Si at 2.4 Å", "the potential has no spin, and was given Cr in place of Fe", "in the search, magnetic Fe₃Si kept its bulk's structure throughout"], "other_endings": ["in the same DFT with Fe₃Si ending in Fe, Fe at 0.8 Å, Si at 1.6 Å, Fe at 2.4 Å, which ranks 0.40 J/m² behind: contact potential +0.58 eV and work of separation 3.50 J/m², with a bare work function of 4.34 eV for Fe₃Si and Fe–Si nearest across (its joined cell's furthest atom, of Si, moved 0.39 Å)", "in the same DFT with Fe₃Si ending in Si, Fe at 0.8 Å, Fe at 1.6 Å, Fe at 2.4 Å, which ranks 1.11 J/m² behind: contact potential +1.11 eV and work of separation 2.56 J/m², with a bare work function of 4.87 eV for Fe₃Si and Fe–Si nearest across (its joined cell's furthest atom, of Si, moved 1.40 Å; less sure, for a rearranged joined cell and the start of a reaction or of mixing)"], "bonding": "shortest distance across 2.31 Å (Fe–Si, the film's atom first); contacts within 1.17 times their covalent radii and 0.7 Å of both atoms' shortest: Fe–Si 32.1 per nm² at 2.31–2.59 Å, Fe–Y 14.3 per nm² at 2.87–3.31 Å", "magnetism": ["bulk Fe₃Si is ferromagnetic, with 2.1 to 2.6 µB on Fe and 6.5 µB for each formula unit, which came lowest from 10 collinear starts in VASP's r²SCAN before it was relaxed, by 89 meV for each magnetic atom; longer and non-collinear orders weren't tried, and the real crystal's may differ", "in our DFT code's spheres, which differ from VASP's, its magnetic atoms nearest the interface have 2.3 µB on Fe, against 3.1 µB on Fe at the bare face; inside the slab they have 2.1 to 2.2 µB on Fe", "with spins started as in the bulk, the joined cell has 54.3 µB, and its parts 56.7"], "moments_of_the_structures_atoms_bohr_magnetons": [-0.0, -0.0, 0.0, -0.0, -0.0, -0.0, -0.0, -0.0, -0.0, 0.0, -0.0, -0.01, -0.0, -0.0, -0.01, -0.05, -0.03, -0.06, -0.14, 2.37, 2.71, 2.2, -0.09, 2.2, 2.67, 2.11, -0.09, 2.32, 2.66, 2.5, -0.08, 2.04, 2.56, 2.34, -0.15, 2.37, 2.71, 2.18, -0.09, 2.23, 2.65, 2.16, -0.09, 1.99, 2.68, 2.06, -0.08, 2.7, 2.69, 2.32], "structure": {"cell_A": [[3.975, 0.0, 0.0], [0.0, 7.044, 0.0], [0.0, 0.0, 38.4]], "symbols": "Y Si Si Y Si Si Y Si Si Y Si Si Y Si Si Y Si Si Si Fe Fe Fe Si Fe Fe Fe Si Fe Fe Fe Si Fe Fe Fe Si Fe Fe Fe Si Fe Fe Fe Si Fe Fe Fe Si Fe Fe Fe", "substrate_atoms": 18, "positions_from_the_learned_potential_A": [[3.97, 3.53, 7.77], [1.99, 1.23, 7.5], [1.98, 5.83, 7.5], [3.97, 0.01, 9.56], [1.98, 4.73, 9.58], [1.99, 2.32, 9.58], [3.97, 3.53, 11.61], [1.99, 1.17, 11.6], [1.99, 5.88, 11.6], [3.97, 0.05, 13.57], [1.98, 4.59, 13.56], [1.99, 2.25, 13.72], [3.97, 3.51, 15.64], [1.98, 1.43, 16.18], [1.99, 6.02, 15.4], [3.97, 6.85, 17.33], [1.99, 4.93, 17.48], [1.98, 2.81, 18.2], [3.97, 4.23, 30.9], [1.99, 3.06, 30.11], [1.99, 5.4, 29.31], [3.97, 4.23, 28.51], [1.99, 3.06, 27.71], [1.99, 5.4, 26.92], [3.97, 4.23, 26.12], [1.99, 3.06, 25.32], [1.99, 5.4, 24.53], [3.97, 4.23, 23.73], [1.99, 3.06, 22.93], [1.99, 5.4, 22.13], [3.97, 4.23, 21.34], [1.99, 3.06, 20.54], [1.99, 5.4, 19.74], [3.97, 4.23, 18.95], [1.99, 0.71, 30.9], [3.97, 6.58, 30.11], [3.97, 1.88, 29.31], [1.99, 0.71, 28.51], [3.97, 6.58, 27.71], [3.97, 1.88, 26.92], [1.99, 0.71, 26.12], [3.97, 6.58, 25.32], [3.97, 1.88, 24.53], [1.99, 0.71, 23.73], [3.97, 6.58, 22.93], [3.97, 1.88, 22.13], [1.99, 0.71, 21.34], [3.97, 6.58, 20.54], [3.97, 1.88, 19.74], [1.99, 0.71, 18.95]], "relaxed_positions_A": [[3.97, 3.53, 7.77], [1.99, 1.23, 7.5], [1.98, 5.83, 7.5], [3.97, 0.01, 9.56], [1.98, 4.73, 9.58], [1.99, 2.32, 9.58], [3.97, 3.53, 11.61], [1.99, 1.17, 11.6], [1.99, 5.88, 11.6], [3.98, 0.07, 13.57], [1.99, 4.72, 13.63], [1.99, 2.36, 13.62], [3.97, 3.63, 15.54], [1.99, 1.43, 15.78], [1.99, 6.06, 15.56], [3.97, 7.09, 17.45], [1.99, 4.79, 17.55], [1.99, 2.46, 18.4], [3.97, 4.36, 31.16], [1.99, 3.19, 30.37], [1.99, 5.53, 29.57], [3.97, 4.36, 28.77], [1.99, 3.19, 27.98], [1.99, 5.53, 27.18], [3.97, 4.36, 26.38], [1.99, 3.19, 25.58], [1.99, 5.53, 24.79], [3.97, 4.35, 23.89], [1.99, 3.13, 23.17], [1.99, 5.45, 22.24], [3.97, 4.14, 21.36], [1.99, 2.94, 20.74], [1.99, 5.1, 19.84], [3.97, 3.99, 18.77], [1.99, 0.84, 31.16], [3.97, 6.71, 30.37], [3.97, 2.01, 29.57], [1.99, 0.84, 28.77], [3.97, 6.71, 27.98], [3.97, 2.01, 27.18], [1.99, 0.84, 26.38], [3.97, 6.71, 25.58], [3.97, 2.01, 24.79], [1.99, 0.81, 24.02], [3.97, 6.69, 23.19], [3.97, 1.96, 22.39], [1.99, 0.79, 21.74], [3.97, 6.5, 20.71], [3.97, 1.85, 19.94], [1.99, 0.37, 19.5]], "largest_force_eV_per_A": 0.037}, "run_times": ["structure search with the learned potential PET-MAD and D3 (50 atoms): 149 s on 16 vCPUs (AMD EPYC).", "r²SCAN+rVV10 relaxation of a slab in our DFT code, 7 runs (18 to 50 atoms): 19 to 470 s each on 16 vCPUs (AMD EPYC, Intel Xeon).", "r²SCAN+rVV10 single point of a slab in our DFT code, 7 runs (18 to 50 atoms): 15 to 1,333 s each on 16 vCPUs (AMD EPYC, Intel Xeon)."]}